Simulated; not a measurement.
{"formula": "TlVF2", "space_group": "R-3m", "property": "electric field gradients and quadrupole couplings", "method": {"name": "r²SCAN+U+rVV10 (U = 1 eV on V)", "program": "dft", "known_error": "In our tests on 74 crystals, none a known magnet or with a U, 83 quadrupole couplings lay typically 10% from the measured ones, but small ones can be far off, and in four salts with nearly degenerate d orbitals Fe's Mössbauer splittings were mostly 1.6 to 3 times too large."}, "notes": ["The gradients are for atoms at rest. Vzz is the tensor's principal value of largest size. A coupling is the size of eQVzz/h, for the isotope's tabulated quadrupole moment Q (Stone, IAEA, INDC(NDS)-0833, 2021).", "Spin–orbit coupling is left out, which can move the gradients at and beside Tl. In our tests it moved some heavy elements' by next to nothing, and Bi's in Bi₂Se₃ by over half.", "We haven't compared a gradient at Tl with measurement, so the known error doesn't cover it.", "The gradients are those of the magnetic state, whose order, uneven filling of the orbitals or slight distortion can give a site a gradient or an asymmetry that the structure's symmetry forbids. Where it makes a site's atoms differ, the largest is given. An NQR line leaves out the hyperfine field of that order, which would split it.", "The remaining notes are on the crystal's structure and ground state.", "r²SCAN+U+rVV10 can choose the wrong magnetic order, or give one to a crystal that really has none."], "caution": "Some of these results are doubtful; see the notes after them.", "values": {"sites": {"Tl": {"Vzz_1e21_V_per_m2": 37.3, "asymmetry": 0.09}, "V": {"Vzz_1e21_V_per_m2": 1.45, "asymmetry": 0.07, "Vzz_axis": "at 62° to its shortest bond (to F)", "isotope": "51V", "quadrupole_coupling_size_MHz": 1.82, "highest_NQR_line_MHz": 0.391}, "F": {"Vzz_1e21_V_per_m2": -4.07, "asymmetry": 0.07}}}, "structure": {"cell": {"a": 3.263, "c": 24.228}, "sites": [["Tl", "3a", 0, 0, 0], ["V", "3b", 0, 0, 0.5], ["F", "6c", 0, 0, 0.1282]], "relaxed_in": "r²SCAN+U+rVV10 (U = 1 eV on V)", "starting_structure": "a calculated one from the Alexandria database"}, "ground_state": {"method": "r²SCAN+U+rVV10", "program": "dft", "energy_above_hull_meV_per_atom": 195, "magnetic_order": "antiferromagnetic", "kind_of_order_is_decided_in_this_method": false}, "notes_on_the_results": {"notes": ["By Löwdin's projections, V's d orbitals hold 3.47 electrons, and dxy + dx²−y² − (dxz + dyz)/2 − dz² is −0.18, with z along the axis of Vzz. These counts move charge from anions to cations, so they compare only between sites with like neighbours, and to about 0.03 electron. A positive imbalance makes Vzz more positive, but uneven p orbitals, which aren't counted, often outweigh it.", "At Tl and F, a coarser mesh of k-points may change the gradient by up to a quarter, or by 0.04 × 10²¹ V/m² where it is small.", "The remaining notes are on the crystal's structure and ground state.", "The crystal's strongest bonds, judged by their lengths, formed layers before its relaxation, and now form a three-dimensional network.", "The magnetic order is undecided, since the lowest states are too close to rank with confidence.", "In its magnetic order, a distortion strains the crystal by up to 0.7% and shifts atoms by up to 0.01 Å, which is averaged out in the structure that is given.", "The electrons with a U may settle in several states, and this is the lowest that a search found in this cell.", "The crystal comes out as a metal with its U, which suits insulators: a U favours moments, and an order of charges or orbitals that would open a gap can be missed."]}, "run_times": {"this_property": ["r²SCAN+U+rVV10 single point with electric field gradients, 2 runs (8 atoms, spin-polarised): 62 s (1,260 k-points) and 2.4 min (2,700 k-points) on 16 vCPUs (Intel Xeon).", "r²SCAN+U+rVV10 single point (8 atoms, 1,600 k-points, spin-polarised): 2.0 min on 16 vCPUs (Intel Xeon).", "Together these used 87 vCPU-minutes."]}}